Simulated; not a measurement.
{"formula": "TiO2", "space_group": "Pbcn", "property": "point defect", "of": {"defect": "F on O's site"}, "method": {"name": "r²SCAN supercell at one k-point, searched from several starting structures in PBEsol, relaxed in VASP, given its energies by single points in our DFT code, corrected for its size, and set against HSE06's band edges", "program": "VASP 6.6.1 for the supercells' structures, with our DFT code for their energies, our DFT code for the band edges and the permittivity, and pydefect 0.10.1 for the correction", "known_error": "Twenty donors' levels were 0.15 eV from measured ones on average, but the seven deeper than 0.1 eV were 0.4 off and the worst 1.4; formation energies were 0.5 eV off for Schottky and Frenkel pairs, nearly all in halides, and a like calculation of neutral oxygen vacancies was 0.8 eV off. All those tests but the oxygen vacancies' had VASP's energies for the supercells, and not our DFT code's. The cells weren't relaxed again in our DFT code, which would usually change the energies only slightly. A capture's relaxation and emission peak are more sensitive to that."}, "notes": ["Charges from +1 to −1 were calculated, in a supercell of 96 atoms whose images lie 10.6 Å apart. There, at one mean-value k-point, away from Γ, VASP relaxed ten defect structures with PBEsol, and then, with r²SCAN, the best at each charge that the defect held. A relaxation stops, often at its first step in the second functional, once it is predicted to gain under 4 meV more in the first or 8 meV in the second, and that gain is counted. One that runs out of steps may have up to 50 meV left. The size correction (after Kumagai and Oba) uses a static permittivity of 31 to 88 by axis.", "Only the nearest neighbours are listed, so longer bonds may be left out. In such a compound of Ti, HSE06's gap may be too wide as well as too narrow, and the levels' depths err with it. The edges' error also passes into the formation energies of charged states, and of those with a shallow or localised carrier.", "The remaining notes are on the crystal's structure and ground state.", "A real form can lie above another if it is made at high pressure or temperature. DFT can also misrank two forms, as r²SCAN puts rutile above anatase, and hcp Co above bcc.", "In a wide-gap oxide of Ti, V, Nb, Ta, Mo or W, the gap in r²SCAN is typically 0 to 15% below the measured edge of absorption, by our tests."], "caution": "Some of these results are doubtful; see the notes after them.", "structure": {"cell": {"a": 4.545, "b": 5.513, "c": 4.894}, "sites": [["Ti", "4c", 0, 0.1757, 0.25], ["O", "8d", 0.2289, 0.1182, 0.5808]], "relaxed_in": "r²SCAN", "starting_structure": "a measured one from the Crystallography Open Database"}, "values": {"host_band_gap_eV": 4.19, "stable_charges": [1, 0], "further_charges_may_be_stable": true, "transition_levels": [{"charges": "+1/0", "above_valence_band_eV": 3.79, "below_conduction_band_eV": 0.4, "kind": "electron localised at the defect"}], "formation_energy_with_fermi_level_at_valence_band_top_eV": {"+1": -3.4, "0": 0.4}, "formation_energy_with_fermi_level_in_mid_gap_eV": -1.3, "growth_for_these_energies": {"favours_the_defect": "most", "chemical_potentials_from_elements_at_0_K_eV": {"F": -4.29, "O": -3.87}, "in_equilibrium_with": ["solid Ti₃O₅F (structure by analogy)"]}, "unpaired_electrons": {"+1": 0, "0": 1}, "capture_of_a_carrier": {"charge_before": 0, "captures": "hole", "zero_phonon_line_eV": 3.79, "relaxation_energy_eV": 0.68, "mean_phonon_energy_meV": 84, "huang_rhys_factor": 8.1, "classical_barrier_to_nonradiative_capture_eV": 3.53, "emission_peak_if_radiative_eV": 3.11, "emission_width_at_300_K_eV": 0.59}}, "ground_state": {"method": "r²SCAN", "program": "our DFT code", "energy_above_hull_meV_per_atom": 8, "magnetic_order": "none"}, "notes_on_the_results": {"notes": ["Aligned by the mean electrostatic potential, HSE06's valence-band top lies 0.61 eV below r²SCAN's, and its conduction-band bottom 0.56 eV above r²SCAN's, whose gap is 3.02 eV with the supercell's settings. Unless it is said below, a deep level stays put while those edges move, so its depth changes by that edge's shift.", "The formation energies and levels are from single points in our DFT code with r²SCAN, at the same k-point, on the structures that VASP relaxed: the perfect cell's and the defect's at a charge of +1, and also as the trapped electron distorts it. The elements' energies are our DFT code's too, as the chemical potentials are. The structures, the spins, the orbitals that decide which states count and the relaxation that follows a capture are VASP's. So are r²SCAN's own gap and band edges above, and the energy by which the perfect crystal traps a carrier, which therefore compares only roughly with the energies here.", "At the level (+1/0) the electron is localised on a single Ti (one with 1 F and 5 O neighbours). Its energy is taken from the orbital that it fills, in the distorted cell with that orbital empty, since r²SCAN would spread it out, and moves with the conduction-band bottom from r²SCAN to HSE06. It isn't known whether the defect can turn negative, since no starting structure put a second electron into the first one's distortion.", "At a charge of +1, it has 3 Ti at 2.06 to 2.22 Å, where O had 3 Ti at 1.87 to 2.10 Å. At a charge of 0 the defect has the localised electron. 70% of its orbital is on one Ti, with 7% on another Ti nearby. The first Ti's 5 bonds to O, of 1.84 to 2.07 Å, change by between −0.01 and +0.11 Å, and its bond to F, of 2.10 Å, hardly changes.", "At a charge of 0 the defect can capture a hole from the valence-band top, which frees 3.79 eV. The atoms then move, by 1.1 amu^½ Å in mass-weighted distance, and give 0.68 eV to phonons, so the emission peaks at 3.11 eV. Of that relaxation, 0.24 eV is the correction for the cell's size, mostly for the ions' polarisation beyond it. The motion and its forces are only those within the cell. By the forces that set off that motion, the phonons' mean energy is 84 meV, and so the Huang–Rhys factor is 8.1. That makes the band 0.56 eV wide at half its height in the cold, and 0.59 eV at 300 K. The two states' parabolas cross 3.5 eV up, which is the classical barrier to capture without light. Any error in HSE06's gap passes into these energies. Stiff modes rule the phonons' mean energy, so the Huang–Rhys factor is a lower bound. The hole is taken from its band's edge, though by this method it first traps itself in this crystal, by 0.31 eV, which would lower the zero-phonon line by as much. In our tests in GaN, this method's emission peaks were 0.15 to 0.9 eV too low.", "At a charge of −1 the extra electrons spread widely from each of the search's usual starting structures that settled in PBEsol, whose conduction band lies too low. So four distorted starting structures were relaxed again at a k-point where that band lies 0.10 eV higher. None gave a settled structure with those electrons localised in the gap. A DX centre isn't ruled out.", "By this method an electron also traps itself in the perfect crystal, by 0.24 eV, so no more than the rest of its depth binds it to the defect.", "F₂ and O₂ are taken as no richer than at 1000 K and 1 bar, and all else is at 0 K. With the Fermi level less than 3.40 eV above the valence-band top its energy is below zero, so it would form until it had pushed the Fermi level back.", "The remaining notes are on the crystal's structure and ground state.", "The crystal lies 8 meV per atom above another structure of this formula, a measured one (COD 7206075) in space group I4_1/amd."]}, "run_times": {"this_property": ["Our DFT code, r²SCAN single point, 4 runs: from 7 s (12 atoms, 72 k-points) to 34 s (96 atoms, 1 k-point, charged cell) on 4 vCPUs, summing to 99 s.", "Our DFT code, HSE06 single point with band energies (12 atoms, 54 k-points, bands at 4 k-points): 35 s on 16 vCPUs (AMD EPYC).", "Our DFT code, r²SCAN single point with band energies, 2 runs (12 atoms, 192 k-points): 8 s (bands at 4 k-points) and 10 s (bands at 18 k-points) on 4 vCPUs.", "Our DFT code, r²SCAN DFPT Γ-point phonons, permittivity and Born charges with their ground state (12 atoms, 72 k-points, further k-points of its own for the field's response): 19 s on 16 vCPUs (AMD EPYC).", "pydefect, finite-size charge corrections, 16 runs: 2 to 4 s each on 4 vCPUs (AMD EPYC), summing to 39 s.", "Its runs, timed or not, include those on the perfect crystal, and any on an element, but not those behind its hull of competing phases."]}}